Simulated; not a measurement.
{"formula": "Ac5W2O12", "space_group": "P1", "property": "Bader charges", "method": {"name": "r²SCAN+U (U = 3 eV on W), with Bader's analysis of the density", "program": "our DFT code", "known_error": "In our tests on over 100 crystals, our DFT code's and VASP's mean charges of an element differed by 0.01 e in the median, and by about 0.3 e at most, in perchlorates, where our DFT code's match a calculation with all the electrons."}, "notes": ["Sites are numbered by element in the order of the structure's list, and are given only where an element's atoms differ by 0.05 e or more.", "A Bader charge is not an oxidation state: in a salt it's usually smaller, and in an alloy it also counts how the atoms share the space.", "Our own script averages the atoms' charges, and gives any maximum of the density on a bond between two like atoms of a non-metal or metalloid to those atoms.", "The values leave out spin–orbit coupling.", "The remaining notes are on the crystal's structure and ground state.", "The gap in r²SCAN+U may be too narrow, but a U on Mo or W can also open a gap in a crystal that is really a metal.", "The magnetic orders were compared without spin–orbit coupling, which is strong on W, and can change which is lowest.", "r²SCAN+U can choose the wrong magnetic order, or give one to a crystal that really has none.", "With a U, an order of the d orbitals can distort a crystal far more than it really does."], "caution": "The crystal's structure or ground state is in some doubt; see the notes after the results.", "values": {"mean_charges_e": {"Ac": 2.28, "W": 2.62, "O": -1.39}, "charges_of_unlike_sites_e": {"Ac1": 2.3, "Ac2": 2.25, "Ac3": 2.31, "Ac4": 2.29, "Ac5": 2.25, "W1": 2.43, "W2": 2.8, "O1": -1.38, "O2": -1.47, "O3": -1.31, "O4": -1.31, "O5": -1.47, "O6": -1.33, "O7": -1.47, "O8": -1.32, "O9": -1.35, "O10": -1.35, "O11": -1.38, "O12": -1.47}, "mean_basin_volumes_Å3": {"Ac": 22.5, "W": 11.0, "O": 15.7}}, "structure": {"cell": {"a": 6.331, "b": 7.355, "c": 8.045, "alpha": 74.51, "beta": 89.99, "gamma": 64.54}, "sites": [["Ac", "1a", 0, 0, 0], ["Ac", "1a", 0.0009, 0.0085, 0.5225], ["Ac", "1a", 0.31, 0.3863, 0.6683], ["Ac", "1a", 0.6137, 0.7711, 0.3314], ["Ac", "1a", 0.6231, 0.7646, 0.8086], ["W", "1a", 0.0619, 0.3859, 0.1693], ["W", "1a", 0.5384, 0.3857, 0.1655], ["O", "1a", 0.1995, 0.0699, 0.2404], ["O", "1a", 0.2173, 0.0719, 0.7488], ["O", "1a", 0.3066, 0.3826, 0.3373], ["O", "1a", 0.3094, 0.3885, 0.9933], ["O", "1a", 0.4038, 0.6959, 0.5875], ["O", "1a", 0.4139, 0.6851, 0.0924], ["O", "1a", 0.713, 0.0769, 0.7444], ["O", "1a", 0.7137, 0.0865, 0.2408], ["O", "1a", 0.7911, 0.3896, 0.3297], ["O", "1a", 0.8013, 0.3828, 0.0074], ["O", "1a", 0.8839, 0.7014, 0.0882], ["O", "1a", 0.903, 0.7003, 0.5837]], "relaxed_in": "r²SCAN+U (U = 3 eV on W)", "starting_structure": "a calculated one from the Alexandria database"}, "ground_state": {"method": "r²SCAN+U", "program": "our DFT code", "energy_above_hull_meV_per_atom": 33, "magnetic_order": "antiferromagnetic"}, "notes_on_the_results": {"notes": ["The remaining notes are on the crystal's structure and ground state.", "The crystal's structure is within 0.1 Å of space group C2.", "The crystal's relaxation began in space group C2/m with 19 atoms in the primitive cell, and didn't keep that symmetry.", "The lowest calculated mixture of competing phases rests on the fitted energy of W, with which that metal's compounds are usually off by 0.1 eV for each of its atoms, and seldom by over 0.3. Alloys and other metal-rich compounds of W are left out in r²SCAN+U, and one of them might lower the mixture.", "Against the structure on which the magnetic orders were first compared, the lowest one's relaxation strains the crystal by up to 1.2% and shifts atoms by up to 0.08 Å.", "A U works against bonds between atoms of Mo or W, and favours moments in their place. In this crystal, atoms of Mo or W have moments, and their polyhedra share edges or faces. Not all such neighbours really bond. But if these do, their moments, their couplings and the gap may be false, and a form with shorter bonds may be more stable. An oxide may also seem much more stable than it is: of 36 with such moments, the U lowered the energy above the hull in 28, and by over 100 meV per atom in 11."]}, "run_times": {"this_property": ["Our DFT code, r²SCAN+U single point with Bader charges (38 atoms, 72 k-points, spin-polarised): 12 min on 16 vCPUs (Intel Xeon)."]}}